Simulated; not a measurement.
{"formula": "Sr2GeO4", "space_group": "Fddd", "property": "point defect", "of": {"defect": "F on O's site"}, "method": {"name": "HSE06 supercell at one k-point, with the atoms held where r²SCAN left them after a search in PBEsol, and corrected for its size", "program": "VASP 6.6.1, with our DFT code for the band gap and the permittivities, and pydefect 0.10.1 for the correction"}, "notes": ["Charges from +1 to −1 were calculated, in a supercell of 56 atoms whose images lie 10.5 Å apart. There, at one mean-value k-point, away from Γ, VASP relaxed eleven defect structures with PBEsol, and then, with r²SCAN, the best at each charge that the defect held. A relaxation stops, often at its first step in the second functional, once it is predicted to gain under 4 meV more in the first or 8 meV in the second, and that gain is counted. One that runs out of steps may have up to 50 meV left. The size correction (after Kumagai and Oba) uses a static permittivity of 7.5 to 9.4 by axis.", "Only the nearest neighbours are listed, so longer bonds may be left out.", "The remaining notes are on the crystal's structure and ground state.", "The gap in r²SCAN is typically 20 to 30% too narrow, by our tests."], "caution": "Some of these results are doubtful; see the notes after them.", "structure": {"origin_choice": 2, "cell": {"a": 6.574, "b": 10.463, "c": 13.05}, "sites": [["Sr", "16f", 0.125, 0.439, 0.125], ["Ge", "8a", 0.125, 0.125, 0.125], ["O", "32h", 0.0327, 0.2689, 0.4441]], "relaxed_in": "r²SCAN", "starting_structure": "a calculated one from the Alexandria database"}, "values": {"host_band_gap_eV": 5.23, "stable_charges": [1, -1], "transition_levels": [{"charges": "+1/-1", "above_valence_band_eV": 3.86, "below_conduction_band_eV": 1.37}]}, "ground_state": {"method": "r²SCAN", "program": "our DFT code", "energy_above_hull_meV_per_atom": 22, "magnetic_order": "none"}, "notes_on_the_results": {"notes": ["VASP then ran HSE06 on three of the defect's structures and on the perfect cell, with the atoms held. Those are the states that were stable in r²SCAN or might become so, and the hybrid hasn't tested any other charge. The valence-band top is the perfect cell's highest level, moved by r²SCAN's step from its k-point to the true top, and the gap of 5.2 eV is HSE06's by our DFT code.", "As the Fermi level rises through the gap, the defect's charge goes from +1 to −1. (+1/−1) lies 3.86 eV above the valence-band top and 1.37 eV below the conduction-band bottom. It takes more than one electron at once (negative U), and there the charge 0 lies 0.28 eV higher.", "Counting from the valence-band top, the study from r²SCAN's energies, in the same gap, has (+1/−1) at 3.74 eV.", "At a charge of +1, it has 1 Ge at 1.91 Å and 3 Sr at 2.57 to 2.72 Å, where O had 1 Ge at 1.77 Å and 3 Sr at 2.48 to 2.57 Å. At a charge of −1, it has 4 Sr at 2.31 to 2.52 Å and 3 O at 2.45 to 2.78 Å, where O had 1 Ge at 1.77 Å and 3 Sr at 2.48 to 2.57 Å (of which 1 Ge is now 3.13 Å away), and lies 1.5 Å off the site.", "HSE06 often makes so wide a gap too narrow, by a few tenths of an eV or, in the widest, by over 2 eV, so levels may lie further from one edge or both than is given, and one just inside the true gap may be missed.", "The remaining notes are on the crystal's structure and ground state.", "The crystal lies 22 meV per atom above another structure of this formula, one from the Materials Project in space group Pna2_1."], "on_the_method": {"known_error": "Twenty donors' levels were 0.13 eV from measured ones on average, but the eight deeper than 0.1 eV were 0.3 off and the worst 1.2."}}, "run_times": {"this_property": ["Our DFT code, r²SCAN single point (14 atoms, 45 k-points): 10 s on 4 vCPUs (AMD EPYC).", "Our DFT code, HSE06 single point with band energies (14 atoms, 3×3×3 k-mesh, bands at 2 k-points): 27 s on 16 vCPUs (AMD EPYC).", "Our DFT code, r²SCAN single point with band energies (14 atoms, 5×5×5 k-mesh, bands at 4 k-points): 11 s on 4 vCPUs (AMD EPYC).", "Our DFT code, r²SCAN DFPT Γ-point phonons, permittivity and Born charges with their ground state (14 atoms, 45 k-points, further k-points of its own for the field's response): 28 s on 16 vCPUs (AMD EPYC).", "pydefect, finite-size charge corrections, 12 runs: 2 to 3 s each on 4 vCPUs, summing to 28 s.", "Its runs, timed or not, include those on the perfect crystal, and the semilocal search for the defect's structures."]}}